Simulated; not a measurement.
{"formula": "LaCdTl", "space_group": "P6_3/mmc", "property": "phonon-limited electrical resistivity", "method": {"name": "An attempt at harmonic phonons and their coupling to the electrons by linear response in r²SCAN, without spin–orbit coupling", "program": "dft", "known_error": "In our tests, several metals that have been made had an imaginary phonon in PBEsol, and of the 48 that didn't, three had one in r²SCAN."}, "notes": ["The run wasn't on the structure given, but on the one to which it relaxes again in r²SCAN without moments.", "The remaining notes are on the crystal's structure and ground state.", "A real form can lie above another if it is made at high pressure or temperature. DFT can also misrank two forms, as r²SCAN puts rutile above anatase, and hcp Co above bcc."], "caution": "The crystal's structure or ground state is in some doubt; see the notes after the results.", "structure": {"cell": {"a": 5.012, "c": 7.811}, "sites": [["La", "2a", 0, 0, 0], ["Cd", "2c", "1/3", "2/3", 0.25], ["Tl", "2d", "1/3", "2/3", 0.75]], "relaxed_in": "r²SCAN", "starting_structure": "a calculated one from the Materials Project"}, "values": {"resistivity_300K_microohm_cm": null}, "ground_state": {"method": "r²SCAN", "program": "dft", "energy_above_hull_meV_per_atom": 57, "magnetic_order": "ferromagnetic"}, "notes_on_the_results": {"notes": ["No value is given. The ground state has moments, which a run in PBEsol didn't keep, and this calculation is of the crystal without them.", "In r²SCAN it has an imaginary harmonic phonon, of 9.9i meV at Γ. The crystal may distort, or be held by its atoms' own motion, or the functional may be wrong. In that phonon, Cd has 69% of the atoms' mean square displacement and Tl 30%. That displacement is 100% along c. Of the mean square motion between Cd and its nearest neighbours (Tl), nearly all is across the bonds.", "The remaining notes are on the crystal's structure and ground state.", "The crystal lies 57 meV per atom above another structure of this formula, one from OQMD in space group P6_3mc.", "DFT often gives a metal weak moments that the real one lacks, so this one's may not be real."]}, "run_times": {"this_property": ["r²SCAN single point, 2 runs (6 atoms): 6 s (75 k-points) and 16 s (700 k-points) on 4 vCPUs (Intel Xeon).", "r²SCAN relaxation (6 atoms, 320 k-points, 5 steps): 17 s on 4 vCPUs (Intel Xeon 6975P-C).", "r²SCAN DFPT electron–phonon coupling with its ground state, Boltzmann resistivity and Eliashberg equations, stopped early after an imaginary phonon (6 atoms, 144 k-points, 18-point q-mesh): 2.1 min on 16 vCPUs (Intel Xeon).", "Together these used 36 vCPU-minutes."]}}